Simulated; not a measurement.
{"property": "core-level binding energies and their shifts (XPS)", "surface": "hydroxylated anatase TiO₂(001), with 4.7 terminal OH per nm²", "species": "What this step leaves on the surface.", "step": "Surface group's replacement, on hydroxylated anatase TiO₂(001), with 4.7 terminal OH per nm²: tBuOH replaces a surface OH with OtBu, releasing H₂O", "equation": "OH* + tBuOH → OtBu* + H₂O", "notation": "A star marks what is bound to the surface.", "molecules": ["tBuOH, tert-butanol", "H₂O, water"], "structure_from": "r²SCAN+rVV10 in our DFT code relaxed it, after a search with a learned potential. In that functional the step's energy is -0.39 eV, where a negative one is downhill. That doesn't show that the step occurs, and the product may have lower forms.", "series": ["Core levels after a step on several surfaces: tBuOH replaces a surface OH with OtBu, releasing H₂O, changing the surface", "Core levels after a step on hydroxylated anatase TiO₂(001), with 4.7 terminal OH per nm²: HY replaces a surface OH with Y, releasing H₂O, changing the molecule HY"], "slab": "The slab was cut from the bulk crystal, with 4 trilayers, of which the lowest 2 are held. Split water has opened every third row of its Ti–O–Ti bridges, at places that were sought with the learned potential PET-MAD and ranked in r²SCAN+rVV10. Its back has the same ending, which is held too. Here its cell has 78 O, 36 Ti, 20 H and 4 C in all, on 1.28 nm², which makes 0.78 of the added species per nm². The spacing of the opened rows is this cell's, and the slab leaves out the real clean face's reconstruction. One OH in six gives no hydrogen bond.", "definition": "A binding energy is the energy that takes one electron out of that atom's core shell, with the other electrons relaxed and the nuclei held, as in the main line of an X-ray photoelectron spectrum (XPS). It counts from the clean face's vacuum level, with the substrate's own lines held where they are on the clean face, as spectra are aligned in practice. A measured spectrum counts from the sample's Fermi level, and so lies several eV lower, so it's the distances between the lines here, the substrate's included, that compare with one. A shift is this line less the other, so that a positive one is a higher binding energy. Its initial-state part is the change in the depth of the shell's Kohn–Sham level without a hole, and its final-state part is the rest, which is negative where the hole is better screened. Satellites, multiplets and vibrations are left out.", "method": "Plane-wave PAW DFT in VASP 6.6.1, in r²SCAN, HSE06 and PBEsol, all on that one structure, with a cutoff of 450 eV, real-space projectors, Gaussian smearing of 0.05 eV, a shifted 2×2 mesh, and the Coulomb kernel cut off across the vacuum. The PAW files are O, Ti_sv, H and C. Each energy is the difference of two self-consistent total energies, with and without the hole (ΔSCF). The hole is spherical and has no spin, and the rest of the core is frozen. The runs have no spin. The electron leaves the slab. Our own classical correction turns the thin slab, with a hole in every cell, into a thick solid with one hole. It treats the hole as a charge in a layered dielectric (after Komsa and Pasquarello, Phys. Rev. Lett. 110, 095505, 2013), whose permittivity is the slab's own answer to a field in r²SCAN. With a hole the bands' fillings are held, with few or no empty bands, so VASP's warnings of too few bands and of their order are expected. The energy is minimised until a step gains under 3 meV, or for at most 16 steps (twice, if those still gain over 30), in PBEsol from the ground state's orbitals, and then in each other functional from the last one's. That aims at the state which grows out of the ground state, though where the hole pulls an empty level down, electrons can drift into it. HSE06 took one point of that mesh, plus r²SCAN's change from there to the whole mesh. Charges are Bader's, from critic2, and count the hole's own. They're only a rough guide to a shift, since a hole makes its atom's basin swell, and the border between two atoms of one element moves easily. So a species' gain of Bader electrons overstates what the hole draws from the slab, most of all where its atom is bonded to the surface. A bond here is a distance within about 0.4 Å of the sum of two covalent radii.", "scale": "The calculation gives only differences, so each functional is made to match one measured line of each element, which no shift depends on: O 1s at 539.9 eV in H2O gas (as given by Ozaki et al., 2016); C 1s at 290.84 eV in CH4 gas (as given by Wang and Chong, 2025); Ti 2p3/2 at 453.8 eV from the Fermi level in titanium (as given by the X-Ray Data Booklet), with HSE06 made to match r²SCAN on TiCl4 gas instead. ", "known_errors": "Our lab check was on OH, water and small molecules on oxides, half of them on TiO₂. r²SCAN missed 14 measured shifts between two lines of one element in one sample by 0.30 eV on average, or 11% of their mean size (HSE06 by 0.31 eV and PBEsol by 0.29 eV), and by 1.1 at most, and had the right sign in 14 of the 14 of 0.2 eV or more. It missed 4 distances between lines of unlike elements by 0.34 eV on average, or 0.16% (HSE06 by 0.26 eV and PBEsol by 0.53 eV), and by 0.5 at most. That met our own marks. A transition metal's own line in a compound is less sure: r²SCAN missed 6 measured shifts of Ti, Cr, Fe and Co between gases by 0.45 eV on average, or 18% (HSE06 by 0.30 eV). The scale of Ti is set in a metallic crystal, and carries over to other materials less well. On such scales r²SCAN's binding energies of gases were off from measurements by -0.1 to +0.1 eV for Sn, -1.2 to -0.3 eV for Ti, -1.1 to -0.3 eV for Cr, +0.3 to +0.4 eV for Fe and +0.2 to +0.9 eV for Co (at most 0.3%), and no other element was tested. A distance between such a line and another element's has that error too, and shifts between like compounds should be surer. On the molecules by which we chose the PAW files, r²SCAN's shifts differed on average from those of all-electron PySCF, whose whole core relaxes, by 0.03 eV for O (2%; 8 molecules; 0.05 eV in the final-state part alone), 0.05 eV for C (1%; 10 molecules; 0.03 eV in the final-state part alone) and 0.09 eV for Ti (3%; 3 molecules; 0.10 eV in the final-state part alone). In tests on a few insulators and semiconductors, a line moved by 0.03 eV on average and 0.16 at most with the holes twice as far apart, at the same coverage (21 holes, in PBEsol); by 0.03 eV on average and 0.10 at most with a thicker slab (9 holes, in PBEsol); by 0.01 eV on average and 0.08 at most with a finer k-mesh (15 holes, in PBEsol); by 0.03 eV on average and 0.13 at most with a cutoff of 600 eV and exact projectors (9 holes, in r²SCAN). Between our thin slabs of one compound, the distance of the substrate's own lines from each other varies by up to about 0.4 eV (0.7 in SrTiO₃). No shift of a surface species from a free molecule was checked against measurements, and such a one also has the error of the face's vacuum level. The lines are for this coverage, and include the field of the species in the other cells. In three PBEsol tests outside metals, a quarter of the coverage moved a line by 0.14 to 0.37 eV, or 14 to 27% of the species' change to the vacuum level. A line also depends on its structure: bonds 0.02 Å shorter moved one molecule's Hf 4f by 0.22 eV.", "substrate": {"about": "Its own lines are of a hole on one atom near the clean slab's middle, which is only 5 Å under its outermost atoms, moved by their initial-state shifts to the mean of that element's atoms there.", "binding_energy_eV": {"Ti 2p3/2": {"r²SCAN": 463.5, "HSE06": 463.84, "PBEsol": 463.03}, "O 1s": {"r²SCAN": 535.65, "HSE06": 535.76, "PBEsol": 535.69}}, "standard_deviation_of_those_atoms'_levels_in_r²SCAN_eV": {"Ti": 0.06, "O": 0.12}, "electronic_permittivity_in_the_slab's_middle_in_r²SCAN": 5.7, "change_of_the_vacuum_level_from_the_clean_face's_in_r²SCAN_eV": -0.35}, "lines": [{"line": "O 1s", "atom": "O1", "which_is": "O in C4H9O, bonded to C, and to Ti of the surface", "atoms_like_it_with_itself": 1, "bond_lengths_ang": {"C": [1.46], "surface Ti": [1.81]}, "hydrogen_bonds": ["accepted from O, 1.61 Å from the H"], "height_over_the_clean_face's_outermost_heavy_atom_ang": 0.1, "binding_energy_eV": {"r²SCAN": 536.55, "HSE06": 536.56, "PBEsol": 536.66}, "shifts": [{"from": "the substrate's own line", "eV": {"r²SCAN": 0.89, "HSE06": 0.81, "PBEsol": 0.97}, "initial-state_part_in_r²SCAN_eV": 0.22, "final-state_part_in_r²SCAN_eV": 0.67}, {"from": "free tBuOH's O bonded to H and C", "eV": {"r²SCAN": -1.73, "HSE06": -1.71, "PBEsol": -1.68}, "initial-state_part_in_r²SCAN_eV": 1.24, "final-state_part_in_r²SCAN_eV": -2.97}], "in_r²SCAN": {"bader_charge_without_and_with_the_hole_e": [-1.12, -0.7], "species'_gain_of_bader_electrons_with_the_hole": 0.38, "correction_for_the_hole's_images_already_included_eV": 2.59}}, {"line": "C 1s", "atom": "C2", "which_is": "C in C4H9O, bonded to O and 3 C", "atoms_like_it_with_itself": 1, "bond_lengths_ang": {"O": [1.46], "C": [1.52, 1.52, 1.52]}, "height_over_the_clean_face's_outermost_heavy_atom_ang": 1.6, "binding_energy_eV": {"r²SCAN": 291.8, "HSE06": 291.91, "PBEsol": 291.86}, "shifts": [{"from": "free tBuOH's C bonded to O and 3 C", "eV": {"r²SCAN": -0.4, "HSE06": -0.37, "PBEsol": -0.45}, "initial-state_part_in_r²SCAN_eV": 1.0, "final-state_part_in_r²SCAN_eV": -1.4}], "in_r²SCAN": {"bader_charge_without_and_with_the_hole_e": [0.47, -0.57], "species'_gain_of_bader_electrons_with_the_hole": 0.21, "correction_for_the_hole's_images_already_included_eV": 2.83}}, {"line": "C 1s", "atom": "C3", "which_is": "C in C4H9O, bonded to 3 H and C", "atoms_like_it_with_itself": 3, "bond_lengths_ang": {"H": [1.09, 1.09, 1.09], "C": [1.52]}, "height_over_the_clean_face's_outermost_heavy_atom_ang": 2.1, "binding_energy_eV": {"r²SCAN": 289.84, "HSE06": 289.87, "PBEsol": 289.84}, "shifts": [{"from": "free tBuOH's C bonded to 3 H and C", "eV": {"r²SCAN": -0.63, "HSE06": -0.63, "PBEsol": -0.67}, "initial-state_part_in_r²SCAN_eV": 0.6, "final-state_part_in_r²SCAN_eV": -1.23}], "in_r²SCAN": {"bader_charge_without_and_with_the_hole_e": [-0.03, -1.13], "species'_gain_of_bader_electrons_with_the_hole": 0.16, "range_of_the_like_atoms'_initial-state_shifts_from_this_one_eV": [-0.12, 0.01], "correction_for_the_hole's_images_already_included_eV": 2.93}}, {"line": "Ti 2p3/2", "atom": "Ti4", "which_is": "surface Ti bonded to 4 O, and to O of the species", "atoms_like_it_with_itself": 1, "bond_lengths_ang": {"O": [1.77, 1.97, 1.98, 2.04], "species O": [1.81]}, "height_over_the_clean_face's_outermost_heavy_atom_ang": -1.5, "binding_energy_eV": {"r²SCAN": 463.13, "HSE06": 463.36, "PBEsol": 462.72}, "shifts": [{"from": "the substrate's own line", "eV": {"r²SCAN": -0.37, "HSE06": -0.48, "PBEsol": -0.31}, "initial-state_part_in_r²SCAN_eV": -0.58, "final-state_part_in_r²SCAN_eV": 0.21}], "in_r²SCAN": {"bader_charge_without_and_with_the_hole_e": [2.27, 2.06], "correction_for_the_hole's_images_already_included_eV": 2.46}}], "agreement_of_the_functionals": {"shifts_whose_sign_they_agree_on": 5, "shifts_whose_sign_they_disagree_on": 0, "their_mean_span": "0.10 eV, or 12% of the shifts' mean size"}, "clean_face's_top_atoms'_binding_energies_in_r²SCAN_eV": ["O bonded to H and Ti, 0.1 Å deep: 536.17", "O bonded to H and Ti, 0.1 Å deep: 536.97", "Ti bonded to 5 O, 1.7 Å deep: 463.21", "O bonded to 2 Ti, 0.9 Å deep: 535.73", "O bonded to 3 Ti, 1.9 Å deep: 535.79", "O bonded to 3 Ti, 3.5 Å deep: 535.63"], "structure": {"about": "In Å, with z along the outward normal. The atoms with lines are numbered, and the rest of the species and the slab's nearest atoms follow.", "cell_ang": [[11.325, 0.0, 0.0], [0.0, 11.325, 0.0], [0.0, 0.0, 25.0]], "atoms": ["O1 0.00 0.00 0.00", "C2 -0.08 0.14 1.45", "C3 1.20 -0.46 2.02", "Ti4 0.02 0.93 -1.55", "C -0.19 1.61 1.81", "C -1.31 -0.63 1.90", "H -0.27 1.72 2.89", "H -1.08 2.06 1.35", "H 0.68 2.16 1.47", "H -2.22 -0.19 1.47", "H -1.25 -1.68 1.60", "H -1.39 -0.59 2.99", "H 1.26 -1.53 1.81", "H 2.08 0.04 1.60", "H 1.22 -0.33 3.11", "H 0.13 -1.58 -0.24", "O 0.02 2.63 -1.07", "O 1.91 0.65 -2.02", "O -1.89 0.65 -2.00", "O 0.02 0.51 -3.55", "H 2.44 -2.53 -0.11", "O 7.20 -0.11 -0.21", "O 0.30 -2.56 -0.35", "H 7.55 -1.66 -0.11", "O 4.10 -0.09 -0.20", "H 3.88 -1.07 -0.16", "Ti -1.86 0.48 -4.01", "Ti 1.90 0.47 -4.00", "O 7.65 -2.65 -0.18", "O 3.40 -2.56 -0.31", "H 6.25 -0.11 0.03", "Ti 0.02 4.32 -1.80", "O -3.69 2.66 -1.00"]}, "run_times": ["the ground state of a slab in VASP, in PBEsol and then r²SCAN, with its answer to a field (138 atoms): 2,032 s on 16 vCPUs (AMD EPYC).", "the ground state of a slab in VASP, in PBEsol and then r²SCAN and then HSE06 (138 atoms): 3,835 s on 16 vCPUs (Intel Xeon).", "a core hole of a slab in VASP, in PBEsol and then r²SCAN, 4 runs (138 atoms): 683 to 1,101 s each on 16 vCPUs (AMD EPYC, Intel Xeon).", "a core hole of a slab in VASP, in PBEsol and then r²SCAN and then HSE06, 4 runs (138 atoms): 2,056 to 2,833 s each on 16 vCPUs (AMD EPYC, Intel Xeon)."]}